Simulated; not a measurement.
{"material": "amorphous BeO on GaN", "family": "amorphous insulators on GaN and silicon carbide", "design": {"channel": "GaN", "host": "Be", "guest": null, "share": 0.4, "nitrogen": 0}, "what": "one cell of amorphous BeO", "formula": "Be76O76", "method": "Quenched from the melt with the learned potential PET-MAD, which also gave the vibrations, and relaxed with its cell in r²SCAN (our DFT code). The gap with vibrations is from one snapshot, so its difference from the gap at rest is noisy. A gap is at Γ. It passes over one filled level for every 20 anions, and up to as many empty ones that are spread over fewer than ten atoms. The optical permittivity is from r²SCAN in VASP.", "check_against_measurements": {"summary": "Barriers for holes were compared with 18 photoemission values from three groups, mostly of simple oxides on GaN. A change of insulator within one group's values was 0.63 eV off, against 1.03 eV for predicting no change, but among the metal oxides alone it was hardly better than predicting no change. Barriers for electrons failed the same check (1.6 eV off, no better than no change), and oxynitrides, the interface's own dipole and the other properties are unchecked.", "properties": {"barrier for holes": {"bar": "missed, with an error in a change of 0.63 eV, where 0.5 was allowed and predicting no change gives 1.03", "least_change_taken_as_resolved": "0.65 eV"}}, "failed": {"barrier for electrons": "an error in a change of 1.63 eV, against a bar of 0.50 and 1.60 for predicting no change"}}, "known_limit": "Against 12 measured cases on GaN and SiC, ten of this method's conduction edges were within about 0.8 eV, as often high as low. MgO's was about 3 eV too low, and that of an oxide of Al and Ti 1.5 eV too high. So a change in the barrier for electrons between insulators was no better than predicting none.", "caveats": ["By our own rule, a cell is partly crystallised if its cations' strongest Bragg peak is over half a perfect crystal's. Glassy ones have 0.15 to 0.4 of it, and some lie between.", "The hybrid's gaps of these glasses can miss those of real films by about 2 eV either way. Silica's is 9.9 eV against a measured 8.9 (Afanas'ev and Stesmans, 2000), and MgO's barriers on GaN are 2.3 eV for holes and 0.1 for electrons, against a measured 1.2 and 2.8 (Supardan and colleagues, 2019)."], "quench_ps": 15.6, "partly_crystallised": false, "density_g_cm3": 2.407, "optical_permittivity_zz": 2.672, "gap_ev": {"r2scan": 5.507, "hse06": 6.664, "dielectric_dependent_pbe0": 8.655, "dielectric_dependent_pbe0_with_vibrations": 8.171}, "cations": {"Be": {"anions_around": 3.553, "median_bond_angstrom": 1.598}}, "largest_force_left_ev_angstrom": 0.033, "structure_from_learned_potential": {"lattice_angstrom": [[10.963, 0.0, 0.0], [0.0, 10.963, 0.0], [0.0, 0.0, 10.963]], "sites_fractional": [["Be", 0.4903, 0.4669, 0.1497], ["Be", 0.6429, 0.1633, 0.6549], ["O", 0.5935, 0.9565, 0.209], ["Be", 0.1976, 0.1157, 0.8841], ["Be", 0.6197, 0.6454, 0.3046], ["Be", 0.519, 0.545, 0.4966], ["Be", 0.3309, 0.4022, 0.3081], ["O", 0.9025, 0.2054, 0.4039], ["Be", 0.9266, 0.3188, 0.9233], ["Be", 0.234, 0.754, 0.4584], ["Be", 0.9367, 0.1202, 0.9549], ["O", 0.4009, 0.7272, 0.1638], ["Be", 0.0423, 0.2605, 0.7681], ["Be", 0.414, 0.1727, 0.282], ["O", 0.6392, 0.5222, 0.237], ["O", 0.4292, 0.0766, 0.8238], ["O", 0.7107, 0.7289, 0.2248], ["Be", 0.8827, 0.2495, 0.5407], ["Be", 0.3678, 0.9497, 0.4847], ["Be", 0.7854, 0.1577, 0.3241], ["O", 0.5556, 0.7716, 0.6039], ["O", 0.5111, 0.6577, 0.3945], ["Be", 0.9727, 0.5017, 0.2891], ["O", 0.0417, 0.0142, 0.3063], ["Be", 0.6739, 0.8131, 0.8909], ["O", 0.9872, 0.2507, 0.0365], ["O", 0.2123, 0.4327, 0.3907], ["Be", 0.2173, 0.4499, 0.967], ["Be", 0.8122, 0.5162, 0.9516], ["O", 0.8422, 0.9059, 0.1601], ["Be", 0.7038, 0.874, 0.197], ["O", 0.1063, 0.9899, 0.6003], ["O", 0.3172, 0.0474, 0.6042], ["Be", 0.0441, 0.5337, 0.8549], ["O", 0.5583, 0.0427, 0.6443], ["O", 0.5118, 0.1419, 0.3721], ["Be", 0.9453, 0.9239, 0.2665], ["Be", 0.4833, 0.2098, 0.8359], ["O", 0.7909, 0.1514, 0.615], ["Be", 0.2102, 0.0043, 0.6917], ["Be", 0.8733, 0.759, 0.1953], ["O", 0.0995, 0.7689, 0.492], ["O", 0.5648, 0.7112, 0.8915], ["O", 0.9672, 0.8059, 0.6836], ["O", 0.4149, 0.1263, 0.1483], ["Be", 0.1784, 0.9704, 0.2879], ["O", 0.1229, 0.5584, 0.9846], ["Be", 0.7056, 0.6073, 0.1431], ["Be", 0.9109, 0.7228, 0.9608], ["O", 0.7543, 0.9104, 0.5823], ["O", 0.2613, 0.6658, 0.3553], ["Be", 0.0508, 0.5968, 0.1036], ["O", 0.1787, 0.2166, 0.7903], ["Be", 0.2806, 0.5698, 0.7664], ["Be", 0.7743, 0.0356, 0.5269], ["Be", 0.8649, 0.9386, 0.0086], ["O", 0.2083, 0.9788, 0.8377], ["O", 0.9085, 0.6005, 0.8729], ["O", 0.2407, 0.9326, 0.1687], ["O", 0.6041, 0.2832, 0.5658], ["O", 0.4636, 0.53, 0.022], ["Be", 0.9021, 0.5123, 0.5168], ["Be", 0.1847, 0.5551, 0.321], ["Be", 0.0294, 0.152, 0.349], ["O", 0.6348, 0.9462, 0.8575], ["Be", 0.1784, 0.6821, 0.9176], ["Be", 0.4209, 0.1084, 0.6762], ["Be", 0.3105, 0.2506, 0.023], ["O", 0.1425, 0.621, 0.7737], ["Be", 0.9251, 0.4082, 0.7043], ["O", 0.0816, 0.2422, 0.2396], ["O", 0.3018, 0.4451, 0.8444], ["Be", 0.3447, 0.8493, 0.1217], ["O", 0.5472, 0.3363, 0.1528], ["O", 0.3194, 0.2674, 0.3039], ["O", 0.6944, 0.2937, 0.34], ["Be", 0.4868, 0.7807, 0.4728], ["Be", 0.6467, 0.377, 0.2379], ["Be", 0.0025, 0.7113, 0.4068], ["Be", 0.5895, 0.5744, 0.9334], ["Be", 0.8298, 0.3417, 0.3657], ["O", 0.6364, 0.5365, 0.5746], ["O", 0.9261, 0.5394, 0.6491], ["Be", 0.7081, 0.4051, 0.5916], ["Be", 0.383, 0.6442, 0.2823], ["O", 0.4167, 0.2625, 0.7071], ["Be", 0.6432, 0.6641, 0.6406], ["O", 0.3846, 0.6461, 0.7208], ["Be", 0.4497, 0.4263, 0.9114], ["Be", 0.6055, 0.9124, 0.5704], ["O", 0.8001, 0.3788, 0.9448], ["O", 0.3156, 0.7058, 0.9414], ["Be", 0.8244, 0.8227, 0.6646], ["Be", 0.7417, 0.1267, 0.0883], ["O", 0.7223, 0.054, 0.3975], ["O", 0.4022, 0.9431, 0.0218], ["Be", 0.5258, 0.9688, 0.7751], ["O", 0.9941, 0.2924, 0.6268], ["O", 0.0024, 0.9957, 0.9751], ["Be", 0.0931, 0.9193, 0.9123], ["Be", 0.9315, 0.2715, 0.1751], ["Be", 0.4115, 0.7711, 0.6584], ["Be", 0.694, 0.3634, 0.8426], ["O", 0.2239, 0.136, 0.02], ["O", 0.2222, 0.3508, 0.0599], ["O", 0.1391, 0.1944, 0.4571], ["Be", 0.5839, 0.0141, 0.3505], ["O", 0.3938, 0.5042, 0.2461], ["Be", 0.1211, 0.2505, 0.0973], ["Be", 0.3634, 0.9546, 0.8781], ["O", 0.6526, 0.1974, 0.8072], ["O", 0.8917, 0.3967, 0.2488], ["Be", 0.4784, 0.3388, 0.6038], ["O", 0.2198, 0.3699, 0.6189], ["Be", 0.1199, 0.2866, 0.5643], ["O", 0.7109, 0.5833, 0.0122], ["O", 0.579, 0.4482, 0.8499], ["O", 0.8115, 0.82, 0.9416], ["Be", 0.1837, 0.2764, 0.3398], ["Be", 0.2761, 0.3207, 0.7431], ["O", 0.7562, 0.7067, 0.7097], ["O", 0.4348, 0.2794, 0.9552], ["O", 0.9245, 0.195, 0.8278], ["O", 0.822, 0.1725, 0.1889], ["Be", 0.6733, 0.0742, 0.908], ["Be", 0.1961, 0.0617, 0.5026], ["O", 0.0885, 0.5442, 0.2229], ["Be", 0.5128, 0.2259, 0.0742], ["O", 0.802, 0.0693, 0.9763], ["O", 0.9566, 0.5761, 0.4088], ["Be", 0.429, 0.729, 0.8422], ["Be", 0.516, 0.0203, 0.1034], ["O", 0.4182, 0.8632, 0.7766], ["O", 0.6058, 0.1221, 0.0378], ["Be", 0.3976, 0.6545, 0.0438], ["O", 0.9351, 0.6756, 0.0959], ["O", 0.8249, 0.3938, 0.4988], ["O", 0.5174, 0.9195, 0.4442], ["Be", 0.8051, 0.2157, 0.748], ["Be", 0.8606, 0.6215, 0.7376], ["O", 0.013, 0.3972, 0.8275], ["O", 0.9439, 0.7917, 0.313], ["Be", 0.6024, 0.2303, 0.4273], ["O", 0.7805, 0.3644, 0.7189], ["Be", 0.305, 0.0388, 0.094], ["Be", 0.0536, 0.8633, 0.5832], ["Be", 0.0555, 0.7367, 0.7685], ["O", 0.0701, 0.7811, 0.905], ["Be", 0.2849, 0.4285, 0.5144], ["O", 0.425, 0.4415, 0.519], ["O", 0.3465, 0.8054, 0.5297], ["O", 0.2616, 0.9883, 0.3975]]}, "structure_after_r2scan": {"lattice_angstrom": [[10.802, -0.042, -0.021], [-0.042, 10.911, 0.018], [-0.021, 0.018, 11.128]], "sites_fractional": [["Be", 0.4617, 0.4579, 0.1434], ["Be", 0.6429, 0.161, 0.6536], ["O", 0.5895, 0.9597, 0.2084], ["Be", 0.1996, 0.115, 0.88], ["Be", 0.6271, 0.6473, 0.3104], ["Be", 0.5208, 0.5412, 0.487], ["Be", 0.3484, 0.4082, 0.3381], ["O", 0.9042, 0.2043, 0.4055], ["Be", 0.9282, 0.3184, 0.922], ["Be", 0.2313, 0.7561, 0.4582], ["Be", 0.9397, 0.1205, 0.9555], ["O", 0.4038, 0.7291, 0.1618], ["Be", 0.0434, 0.2588, 0.7664], ["Be", 0.412, 0.1809, 0.2749], ["O", 0.659, 0.5228, 0.2572], ["O", 0.428, 0.0774, 0.8214], ["O", 0.7093, 0.7323, 0.2233], ["Be", 0.8842, 0.2487, 0.5402], ["Be", 0.3663, 0.9492, 0.4879], ["Be", 0.7865, 0.1604, 0.3242], ["O", 0.555, 0.7693, 0.6042], ["O", 0.5134, 0.6594, 0.3954], ["Be", 0.975, 0.503, 0.2905], ["O", 0.0417, 0.0159, 0.3054], ["Be", 0.6715, 0.8149, 0.8972], ["O", 0.989, 0.253, 0.0365], ["O", 0.2075, 0.437, 0.3961], ["Be", 0.2209, 0.4456, 0.9686], ["Be", 0.8102, 0.5156, 0.9571], ["O", 0.8408, 0.9081, 0.1578], ["Be", 0.7001, 0.8749, 0.1938], ["O", 0.1015, 0.9928, 0.5985], ["O", 0.3161, 0.0483, 0.6033], ["Be", 0.0427, 0.5319, 0.8575], ["O", 0.5585, 0.0391, 0.6448], ["O", 0.5041, 0.1378, 0.3644], ["Be", 0.9465, 0.9247, 0.2619], ["Be", 0.4884, 0.2101, 0.8332], ["O", 0.7934, 0.15, 0.6181], ["Be", 0.2059, 0.0082, 0.6899], ["Be", 0.8727, 0.7594, 0.1913], ["O", 0.0951, 0.7706, 0.4918], ["O", 0.562, 0.7124, 0.9019], ["O", 0.9681, 0.8069, 0.6865], ["O", 0.4073, 0.1393, 0.14], ["Be", 0.179, 0.9699, 0.2897], ["O", 0.1229, 0.5538, 0.9854], ["Be", 0.7082, 0.6032, 0.1519], ["Be", 0.9125, 0.723, 0.9598], ["O", 0.7569, 0.9085, 0.5778], ["O", 0.2625, 0.6716, 0.3545], ["Be", 0.0515, 0.5948, 0.1032], ["O", 0.1807, 0.2134, 0.7846], ["Be", 0.2784, 0.5662, 0.7669], ["Be", 0.7753, 0.0378, 0.5296], ["Be", 0.8655, 0.939, 0.0086], ["O", 0.2061, 0.977, 0.8336], ["O", 0.9048, 0.5985, 0.8728], ["O", 0.2426, 0.934, 0.1719], ["O", 0.6049, 0.275, 0.5598], ["O", 0.4517, 0.5271, 0.0217], ["Be", 0.9027, 0.513, 0.5165], ["Be", 0.1924, 0.5554, 0.3158], ["Be", 0.0315, 0.1534, 0.3483], ["O", 0.6345, 0.9476, 0.8594], ["Be", 0.1776, 0.68, 0.9188], ["Be", 0.4201, 0.1082, 0.6765], ["Be", 0.32, 0.2409, 0.0309], ["O", 0.1416, 0.6207, 0.7773], ["Be", 0.9265, 0.4079, 0.7027], ["O", 0.085, 0.2428, 0.2385], ["O", 0.3009, 0.4418, 0.8439], ["Be", 0.347, 0.8518, 0.1227], ["O", 0.5446, 0.3435, 0.1538], ["O", 0.3233, 0.2769, 0.3077], ["O", 0.6944, 0.2911, 0.3376], ["Be", 0.4842, 0.7787, 0.4757], ["Be", 0.6431, 0.3817, 0.2442], ["Be", 0.001, 0.7126, 0.4035], ["Be", 0.5889, 0.5745, 0.9395], ["Be", 0.8297, 0.3437, 0.3656], ["O", 0.6311, 0.5309, 0.5739], ["O", 0.927, 0.5394, 0.648], ["Be", 0.7068, 0.4, 0.5888], ["Be", 0.3852, 0.6501, 0.281], ["O", 0.4196, 0.264, 0.7019], ["Be", 0.6403, 0.6593, 0.639], ["O", 0.3851, 0.6436, 0.7245], ["Be", 0.4481, 0.4258, 0.9078], ["Be", 0.6057, 0.9104, 0.5696], ["O", 0.8002, 0.378, 0.9427], ["O", 0.3144, 0.7111, 0.9424], ["Be", 0.8238, 0.8199, 0.6634], ["Be", 0.7452, 0.126, 0.0901], ["O", 0.7109, 0.0683, 0.4072], ["O", 0.4014, 0.947, 0.0214], ["Be", 0.5265, 0.9682, 0.7743], ["O", 0.9955, 0.2914, 0.6271], ["O", 0.0041, 0.9945, 0.9755], ["Be", 0.0924, 0.9178, 0.9102], ["Be", 0.9353, 0.2713, 0.1767], ["Be", 0.4105, 0.7684, 0.6605], ["Be", 0.6954, 0.369, 0.8402], ["O", 0.2209, 0.1332, 0.0141], ["O", 0.2326, 0.3475, 0.0621], ["O", 0.1421, 0.1973, 0.4565], ["Be", 0.5749, 0.0119, 0.3484], ["O", 0.3909, 0.5074, 0.2512], ["Be", 0.1246, 0.2516, 0.0971], ["Be", 0.3624, 0.9542, 0.8766], ["O", 0.6516, 0.1957, 0.8063], ["O", 0.8962, 0.3951, 0.2509], ["Be", 0.477, 0.3303, 0.5894], ["O", 0.2203, 0.3748, 0.6217], ["Be", 0.122, 0.287, 0.5641], ["O", 0.7073, 0.577, 0.0226], ["O", 0.5802, 0.4541, 0.8518], ["O", 0.8106, 0.8197, 0.9434], ["Be", 0.186, 0.2839, 0.3388], ["Be", 0.2786, 0.3208, 0.7422], ["O", 0.7544, 0.703, 0.7075], ["O", 0.4404, 0.2795, 0.9512], ["O", 0.9256, 0.1936, 0.8288], ["O", 0.8258, 0.1688, 0.1913], ["Be", 0.674, 0.0758, 0.9087], ["Be", 0.1938, 0.0622, 0.501], ["O", 0.0911, 0.5468, 0.2224], ["Be", 0.5199, 0.2348, 0.069], ["O", 0.8031, 0.0709, 0.9778], ["O", 0.9539, 0.5774, 0.4078], ["Be", 0.4279, 0.7293, 0.8439], ["Be", 0.5139, 0.0265, 0.1019], ["O", 0.4186, 0.8619, 0.7769], ["O", 0.6074, 0.1256, 0.0393], ["Be", 0.3994, 0.6592, 0.0417], ["O", 0.9343, 0.6739, 0.094], ["O", 0.8252, 0.3924, 0.4987], ["O", 0.5162, 0.9175, 0.4452], ["Be", 0.8053, 0.2147, 0.7491], ["Be", 0.8579, 0.6166, 0.7377], ["O", 0.0146, 0.3961, 0.8254], ["O", 0.9463, 0.7916, 0.3065], ["Be", 0.6124, 0.2075, 0.423], ["O", 0.7794, 0.364, 0.7174], ["Be", 0.2999, 0.0384, 0.0906], ["Be", 0.0505, 0.8637, 0.5836], ["Be", 0.0547, 0.7365, 0.7708], ["O", 0.0667, 0.7788, 0.9068], ["Be", 0.2782, 0.4355, 0.5169], ["O", 0.4225, 0.4331, 0.4974], ["O", 0.3438, 0.8036, 0.5343], ["O", 0.2593, 0.9843, 0.4006]]}, "run_times": ["r²SCAN and HSE06 on the channel's crystal in our DFT code (4 atoms): 11 s on 16 vCPUs (Intel Xeon).", "melt, quench and vibrations of the glass with PET-MAD, 6 runs (152 atoms): 3,662 to 5,825 s each on 4 vCPUs (AMD EPYC).", "r²SCAN relaxation of the glass in our DFT code, 6 runs (152 atoms): 61 to 230 s each on 16 vCPUs (AMD EPYC, Intel Xeon).", "levels of the glass in our DFT code, once with HSE06 and twice with dielectric-dependent PBE0, 6 runs (152 atoms): 126 to 235 s each on 16 vCPUs (AMD EPYC, Intel Xeon).", "melt and quench of the insulator on the channel with PET-MAD, 10 runs (337 atoms): 764 to 3,295 s each on 16 vCPUs (AMD EPYC, Intel Xeon).", "r²SCAN relaxation of the stack in our DFT code, 10 runs (427 atoms): 246 to 513 s each on 16 vCPUs (AMD EPYC, Intel Xeon)."]}